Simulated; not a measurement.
{"formula": "PdCu2Ga3", "space_group": "Pmc2_1", "property": "relaxed structure and formation energy", "method": {"name": "r²SCAN", "program": "dft", "known_error": "On alloys and other crystals with few anions or none in our tests, it missed measured formation enthalpies by 0.05 eV per atom and volumes by 1.5% on average. Its competing phases and elements may have used any of our builds. Put on one zero, their energies agreed within 0.13 meV per atom in nine of ten, but about one magnetic run in fifty ended in another state."}, "notes": ["A learned potential took the relaxation's first steps, and DFT finished it. No distortion of lower symmetry was looked for, except any that an order of spins or orbitals brings, so the crystal may be unstable against one.", "The hull is built from a list of measured and predicted phases of these elements, in the same method. Most of those were relaxed by a learned potential and then loosely by DFT, which in a few left the potential's cell as it was.", "In our tests the cohesive energies of 22 transition metals missed by 0.4 eV per atom on average, and a compound carries its elements' errors in proportion.", "The states at the Fermi level are averaged over about 0.1 eV.", "A label such as Cu1 counts that element's sites, in the structure's order.", "The formation energy is relative to fcc Pd (ferromagnetic in r²SCAN, unlike the real metal; the moments lower that metal by about 10 meV per Pd atom), fcc Cu and α-Ga.", "Our list of phases has no other structure of this formula, so none was compared."], "structure": {"cell": {"a": 3.944, "b": 8.359, "c": 5.164}, "sites": [["Pd", "2a", 0, 0.0933, 0], ["Cu", "2a", 0, 0.2359, 0.4821], ["Cu", "2b", 0.5, 0.4429, 0.548], ["Ga", "2a", 0, 0.4095, 0.867], ["Ga", "2b", 0.5, 0.0948, 0.667], ["Ga", "2b", 0.5, 0.2628, 0.1721]], "relaxed_in": "r²SCAN", "before_relaxation": {"source": "a calculated one from the Alexandria database", "space_group": "Pmc2_1", "cell": {"a": 3.957, "b": 8.513, "c": 5.277}, "sites": [["Pd", "2a", 0, 0.0898, 0], ["Cu", "2a", 0, 0.236, 0.4736], ["Cu", "2b", 0.5, 0.4423, 0.5391], ["Ga", "2a", 0, 0.4079, 0.8571], ["Ga", "2b", 0.5, 0.0959, 0.6678], ["Ga", "2b", 0.5, 0.2641, 0.1656]]}}, "values": {"formation_energy_eV_per_atom": -0.242, "energy_above_hull_meV_per_atom": 54, "cohesive_energy_eV_per_atom": 3.64, "band_gap_eV": 0.0, "states_at_fermi_level_per_eV_per_atom": 0.23, "unenhanced_sommerfeld_coefficient_mJ_per_K2_per_mol_of_atoms": 0.54, "density_g_per_cm3": 8.64, "volume_Å3_per_atom": 14.19, "magnetic_order": "none", "dimensions_of_bonding": 3, "is_polar": true, "nearest_neighbours_Å": {"Cu–Ga": 2.46, "Pd–Ga": 2.59}, "neighbours": {"Pd": "7 Ga at 2.59 to 2.73 Å, 3 Cu (1 at 2.75, 1 at 2.76 and 1 at 2.93 Å) and 2 Pd at 3.02 Å [distorted anticuboctahedron]", "Cu1": "6 Ga (5 at 2.46 to 2.55 and 1 at 3.02 Å), 2 Cu at 2.65 Å and 3 Pd (1 at 2.75, 1 at 2.76 and 1 at 2.93 Å)", "Cu2": "7 Ga (6 at 2.46 to 2.58 and 1 at 2.97 Å) and 4 Cu (2 at 2.65 and 2 at 2.75 Å)", "Ga1": "6 Cu (5 at 2.46 to 2.58 and 1 at 3.02 Å), 1 Pd at 2.73 Å and 4 Ga (2 at 2.81 and 2 at 2.99 Å)", "Ga2": "3 Cu (2 at 2.49 and 1 at 2.97 Å), 4 Pd (2 at 2.62 and 2 at 2.67 Å) and 5 Ga at 2.92 to 3.03 Å", "Ga3": "4 Cu (1 at 2.46, 1 at 2.54 and 2 at 2.55 Å), 2 Pd at 2.59 Å and 5 Ga at 2.81 to 2.99 Å"}, "lowest_mixture_of_other_formulas": [{"formula": "CuGa", "space_group": "C2/m", "share_of_atoms": 0.667, "formation_energy_eV_per_atom": -0.116, "structure_is_from": "our own calculations"}, {"formula": "PdGa", "space_group": "P2_13", "share_of_atoms": 0.333, "formation_energy_eV_per_atom": -0.656, "structure_is_from": "the Materials Project"}], "energy_above_that_mixture_meV_per_atom": 54}, "notes_on_the_results": {"notes": ["No lower state came from starting with parallel or opposed spins."]}, "run_times": {"relaxation_and_ground_state": ["The learned potential PET-MAD, first guess at the structure, which DFT may not use (12 atoms): 10 s on 4 vCPUs (Intel Xeon).", "r²SCAN single point, 9 runs (12 atoms): from 24 s (48 k-points, spin-polarised) to 93 s (504 k-points) on 4 vCPUs (Intel Xeon), summing to 6.8 min.", "r²SCAN single point, 5 runs (spin-polarised, light settings): from 10 s (12 atoms, 180 k-points) to 48 s (24 atoms, 108 k-points) on 16 vCPUs, summing to 2.5 min.", "r²SCAN relaxation, 2 runs (12 atoms): 30 s (240 k-points, 7 steps) and 53 s (504 k-points, 5 steps) on 16 vCPUs (Intel Xeon).", "r²SCAN single point with band energies (12 atoms, 240 k-points, bands at 244 k-points): 16 s on 16 vCPUs (AMD EPYC).", "Together these used 94 vCPU-minutes."]}}